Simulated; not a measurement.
{"formula": "NbMnCo", "space_group": "Imma", "property": "optical response and colour of a metal", "method": {"name": "r²SCAN", "program": "dft", "known_error": "In our tests on 21 metals, its reflectance near 633 nm missed the measured one by 4 percentage points in the median, but by 19 to 28 in copper, TiN and AuAl₂, and in an earlier test by 38 in VN."}, "notes": ["The spectrum is that of independent particles, without local fields or spin–orbit coupling. The free electrons' damping isn't calculated, but taken as 0.1 eV. The transitions between bands are smeared by 0.1 eV, and their lifetimes, which would smooth peaks and dips, are left out.", "A reflectance is a flat surface's at normal incidence, and the colour is that of its mirror reflection in daylight. They and ε are means over polarisations. The film is free-standing and has that mean ε, and the sunlight is AM1.5G. The sphere is far smaller than the wavelength, and a value for a range is a mean over photon energy.", "These are the figures of the magnetic order that is given, and can change much with that order. The plasma energy and colour can be far off if the moments are false.", "The lowest plasmon is taken as the first energy at which ε₁ rises through zero with an ε₂ under 2, or under 5 if that zero is sharp. The strongest peak of energy loss can lie far higher. Over 8 eV ε₁ often grazes zero, so the plasmon can be many eV wide, and another zero could have counted. Its energy hasn't been tested against measurement.", "The remaining notes are on the crystal's structure and ground state.", "r²SCAN puts the magnetic metals Cr, Fe and Co too low in energy beside many of their compounds, so one that has been made can seem unstable, most of all where that element is among its competing phases.", "r²SCAN can give a metal moments that are too large, or that the real one lacks, and can choose the wrong order."], "structure": {"cell": {"a": 4.789, "b": 4.912, "c": 6.809}, "sites": [["Nb", "4e", 0, 0.25, 0.6285], ["Mn", "4c", 0.25, 0.25, 0.25], ["Co", "4a", 0, 0, 0]], "relaxed_in": "r²SCAN", "starting_structure": "a calculated one from the Alexandria database"}, "values": {"unscreened_plasma_energy_of_free_electrons_eV": 3.31, "least_unscreened_plasma_energy_over_polarisations_eV": 3.23, "polarisation_of_plasmon_and_onset": "none, as they are those of the mean ε", "lowest_plasmon_eV": 9.47, "interband_onset_eV": null, "reflectance_percent": {"450 nm": 59, "550 nm": 61, "633 nm": 60, "650 nm": 60}, "permittivity_at_633_nm": {"ε1": 2.7, "ε2": 31}, "interband_ε2": {"0.5 eV": 87, "0.75 eV": 51, "1 eV": 39, "1.25 eV": 44, "1.5 eV": 41, "2 eV": 31, "3 eV": 23, "5 eV": 10}, "colour_CIELAB": {"L*": 82, "a*": -2, "b*": 1, "C*": 2}, "sunlight_absorbed_by_an_opaque_piece_percent": 38, "daylight_through_a_10_nm_film_percent": 13, "width_of_hyperbolic_range_eV": 0.0, "absorption_of_a_small_sphere_in_water_um2_per_um3": {"400 to 700 nm": 9.5, "700 to 1350 nm": 3.3}, "mean_interband_ε2_from_800_to_2500_nm": 49}, "ground_state": {"method": "r²SCAN", "program": "dft", "energy_above_hull_meV_per_atom": 101, "magnetic_order": "antiferromagnetic"}, "notes_on_the_results": {"notes": ["The free electrons' plasma energy is 3.31 eV (3.2 along a, 3.4 along b and 3.3 along c). The mean ε₁ first rises through zero at 0.87 eV, but with an ε₂ of 44 that is too damped to count as a plasmon. The lowest zero that is sharp, or has little loss, is the plasmon at 9.47 eV.", "The mean ε₂ of the transitions between bands is already over 1 at 0.3 eV, the lowest energy that is looked at, so no onset is given. A clear window, in which it stays under 1 just above the plasmon, is looked for only where the plasmon lies under 5 eV.", "At 633 nm, by axis, ε is 6.8 + 30i along a, −0.40 + 34i along b and 1.7 + 30i along c. Depending on the polarisation, it reflects 57% along a, 62% along b and 59% along c, a contrast of 5 points.", "The absorption of a small sphere of it in water has no strong, clear peak between 0.5 and 5 eV, but rises to 47 μm² per μm³ by 5 eV. The sphere's plasmon needs ε₁ near −3.5 and a small ε₂.", "From 1.43 eV to 2.56 eV, ε₁ is negative for one polarisation and positive for another, and that is the widest of several such stretches. But to count as hyperbolic it has to be larger in size than ε₂ in both, and no such range is 0.05 eV wide. Within that stretch it comes nearest at 2.22 eV, where ε is 6.1 + 34i along a, −5.4 + 31i along b and 1.3 + 32i along c."]}, "run_times": {"this_property": ["r²SCAN single point with independent-particle optics (6 atoms, 1,152 k-points, 576-point k-mesh for the optics, 102 bands, k·p interpolation between the k-points, spin-polarised): 70 s on 16 vCPUs (AMD EPYC)."]}}